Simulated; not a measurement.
{"formula": "Pd2Ag2Ga7", "space_group": "C2/m", "property": "plasma frequency and Fermi velocity", "method": {"name": "r²SCAN", "program": "The DFT code and BoltzTraP2 26.3.1", "known_error": "In our tests on 28 metals, its plasma frequencies missed the measured ones by 13% in the median and were mostly too high, most of all in the magnets Fe and FeSn, at 1.7 and 2.6 times the measured."}, "notes": ["BoltzTraP2 interpolated the bands from 2414 irreducible k-points. The sums over the Fermi surface are at 300 K, without spin–orbit coupling. The plasma frequency is Drude's, unscreened. All electrons are taken to have one mean free path λ, which isn't calculated. Correlations that make electrons heavier are left out."], "values": {"plasma_frequency_eV": 5.28, "rms_fermi_velocity_1e5_m_per_s": 8.0, "resistivity_times_mean_free_path_1e-16_ohm_m2": 15.2, "lowest_plasma_frequency_eV": 4.6, "highest_plasma_frequency_eV": 6.22, "resistivity_times_mean_free_path_along_best_axis_1e-16_ohm_m2": 11.7, "resistivity_times_mean_free_path_along_worst_axis_1e-16_ohm_m2": 18.8}, "structure": {"cell": {"a": 6.291, "b": 7.749, "c": 7.674, "beta": 104.14}, "sites": [["Pd", "4i", 0.398, 0, 0.6529], ["Ag", "4g", 0, 0.3096, 0], ["Ga", "2c", 0, 0, 0.5], ["Ga", "4i", 0.1198, 0, 0.8718], ["Ga", "8j", 0.2349, 0.312, 0.6785]], "relaxed_in": "r²SCAN", "starting_structure": "a calculated one from the Alexandria database"}, "ground_state": {"method": "r²SCAN", "program": "dft", "energy_above_hull_meV_per_atom": 85, "magnetic_order": "none"}, "notes_on_the_results": {"notes": ["The plasma frequency is 6.22 eV at 13° from c, 4.87 along b and 4.60 at 13° from the normal to the bc plane, with a root mean square of 5.28. On their own k-mesh, these sums have 0.27 states per eV and atom at the Fermi level.", "The resistivity times λ is 11.7 × 10⁻¹⁶ Ω m² at 17° from c, 17.0 along b and 18.8 at 17° from the normal to the bc plane, with a harmonic mean of 15.2."]}, "run_times": {"this_property": ["r²SCAN single point with band energies, 8 runs (11 atoms, 240 k-points): from 8 s (bands at 130 k-points) to 36 s (bands at 1,207 k-points) on 16 vCPUs, summing to 3.2 min.", "BoltzTraP2, band interpolation and Boltzmann transport, 4 runs (11 atoms, 7 bands): from 10 s (130 irreducible k-points) to 30 s (2,414 irreducible k-points) on 4 vCPUs (Intel Xeon), summing to 69 s.", "Together these used 56 vCPU-minutes."]}}